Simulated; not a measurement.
{"formula": "HgZn3Te4", "space_group": "Pmn2_1", "property": "point defect", "of": {"defect": "Te vacancy", "site": ["Te", "2a", 0, 0.1617, 0.3906]}, "method": {"name": "r²SCAN+rVV10 supercell at one k-point, searched from several starting structures in PBEsol, corrected for its size, and set against HSE06's band edges", "program": "VASP 6.6.1, with our DFT code for the band edges and the permittivity, and pydefect 0.10.1 for the correction", "known_error": "Seven anion vacancies' levels were 0.6 eV from measured ones on average; formation energies were 0.5 eV off for Schottky and Frenkel pairs, nearly all in halides, and a like calculation of neutral oxygen vacancies was 0.8 eV off."}, "notes": ["Charges from +2 to −2 were calculated, in a supercell of 48 atoms whose images lie 10.4 Å apart. There, at one mean-value k-point, away from Γ, VASP relaxed 16 defect structures with PBEsol, and then, with r²SCAN+rVV10, the best at each charge that the defect held. A relaxation stops, often at its first step in the second functional, once it is predicted to gain under 4 meV more in the first or 8 meV in the second, and that gain is counted. One that runs out of steps may have up to 50 meV left. The size correction (after Kumagai and Oba) uses a static permittivity of 11.6 to 12.3 by axis. Of three sites it is on the one that is lowest at a charge of +2, by 0.00 and 0.03 eV in PBEsol. Its other charges were started only there, and on another site its levels may differ.", "The remaining notes are on the crystal's structure and ground state.", "Without spin–orbit coupling, a narrow gap in r²SCAN+rVV10 of a compound of Sb, Te, Hg or Tl can be too wide as well as too narrow.", "With spin–orbit coupling a gap in r²SCAN+rVV10 is usually too narrow, so it needn't be nearer the real one than the gap without."], "caution": "Some of these results are doubtful; see the notes after them.", "values": {"host_band_gap_eV": 1.64, "stable_charges": [2, 0, -2], "further_charges_may_be_stable": true, "transition_levels": [{"charges": "+2/0", "above_valence_band_eV": 0.18, "below_conduction_band_eV": 1.46}, {"charges": "0/-2", "above_valence_band_eV": 1.37, "below_conduction_band_eV": 0.27}], "formation_energy_with_fermi_level_at_valence_band_top_eV": {"+2": 1.4, "+1": 2.21, "0": 1.76, "-1": 3.2, "-2": 4.5}, "formation_energy_with_fermi_level_in_mid_gap_eV": 1.76, "growth_for_these_energies": {"favours_the_defect": "most", "chemical_potentials_from_elements_at_0_K_eV": {"Te": -0.32}, "in_equilibrium_with": ["the phases into which the crystal would decompose, in its place", "elemental Hg", "solid HgTe from the Materials Project"]}, "opposite_growth": {"chemical_potentials_from_elements_at_0_K_eV": {"Te": 0.0}, "in_equilibrium_with": ["the phases into which the crystal would decompose, in its place", "elemental Te"], "adds_to_formation_energy_eV": 0.32}, "capture_of_a_carrier": {"charge_before": -2, "captures": "hole", "zero_phonon_line_eV": 1.3, "relaxation_energy_eV": 0.62, "mean_phonon_energy_meV": null, "huang_rhys_factor": null, "classical_barrier_to_nonradiative_capture_eV": null, "emission_peak_if_radiative_eV": 0.68, "emission_width_at_300_K_eV": 0.42}}, "structure": {"cell": {"a": 8.719, "b": 7.549, "c": 7.193}, "sites": [["Hg", "2a", 0, 0.1658, 0], ["Zn", "2a", 0, 0.8273, 0.4953], ["Zn", "4b", 0.2496, 0.335, 0.4935], ["Te", "2a", 0, 0.1617, 0.3906], ["Te", "2a", 0, 0.8155, 0.8617], ["Te", "4b", 0.2388, 0.6594, 0.3604]], "relaxed_in": "r²SCAN+rVV10", "starting_structure": "a calculated one from the Alexandria database"}, "ground_state": {"method": "r²SCAN+rVV10", "program": "our DFT code", "energy_above_hull_meV_per_atom": 9, "magnetic_order": "none"}, "notes_on_the_results": {"notes": ["Aligned by the mean electrostatic potential, HSE06's valence-band top lies 0.24 eV below r²SCAN+rVV10's, and its conduction-band bottom 0.23 eV above r²SCAN+rVV10's, whose gap is 1.18 eV with the supercell's settings. These values leave out spin–orbit coupling, which narrows the ground state's gap by 0.25 eV. Unless it is said below, a deep level stays put while those edges move, so its depth changes by that edge's shift.", "The level (+2/0) takes more than one electron at once (negative U), and there the charge +1 lies 0.63 eV higher. The level (0/−2) takes more than one electron at once, but there the charge −1 lies 0.07 eV higher, so near that a negative U isn't shown.", "At a charge of +2, its 3 nearest Zn (at first 2.64 Å away) move about 0.65 Å outwards, and its nearest Hg (at first 2.81 Å away) moves about 0.65 Å outwards. At a charge of 0, one Hg atom nearby moves 2.3 Å, into the empty site, and then has 2 Zn at 2.81 to 2.85 Å. At a charge of −2, one Hg atom nearby moves 2.1 Å towards the site, and then has 2 Zn at 2.73 to 2.78 Å.", "These energies put the crystal 9 meV per atom above its competing phases of other formulas, which is within the functional's error, so it is taken as level with them, which narrows the chemical potentials' range or fixes them.", "At a charge of −2 the defect can capture a hole from the valence-band top, which frees 1.30 eV. The atoms then rearrange, by 26.2 amu^½ Å in mass-weighted distance, and give 0.62 eV to phonons, so the emission peaks at 0.68 eV. Of that relaxation, 0.04 eV is the correction for the cell's size, mostly for the ions' polarisation beyond it. The motion and its forces are only those within the cell. An atom moves by 1.5 Å or more, so that distance is too long if a like site lies nearer. By the forces that set off that motion, the phonons' mean energy is 8 meV, and so the Huang–Rhys factor is 76. That makes the band 0.17 eV wide at half its height in the cold, and 0.42 eV at 300 K. The two states' parabolas cross 0.19 eV up, which is the classical barrier to capture without light. Any error in HSE06's gap passes into these energies. This capture is at the level (−1/−2), 1.30 eV above the valence-band top and 0.34 eV below the conduction-band bottom. That isn't among the levels above, since the state at a charge of −1 misses being stable by 0.07 eV where it comes nearest. In that state, with one unpaired electron and 54% of the atoms' spin on two Zn and one Hg, one Hg atom nearby moves 3.0 Å, into the empty site, and then has 3 Zn at 2.62 to 3.06 Å. One pair of parabolas doesn't describe so long a move, so the phonons' energy, the Huang–Rhys factor and the barrier can't be trusted. In our tests in GaN, this method's emission peaks were 0.15 to 0.9 eV too low.", "That near the valence-band top, and at so high a charge, (+2/0) may not lie in the gap at all, given the error of the correction for the cell's size. That near the conduction-band bottom, and at so high a charge, (0/−2) may not lie in the gap at all, given the error of the correction for the cell's size.", "The level (+2/0) lies inside r²SCAN's own valence band, and would leave the gap if it moved with that edge to HSE06's. Only the nearest neighbours are listed, so longer bonds may be left out."]}, "run_times": {"this_property": ["Our DFT code, r²SCAN single point, 2 runs (16 atoms): 12 s (24 k-points) and 52 s (96 k-points) on 4 vCPUs.", "Our DFT code, r²SCAN single point with band energies (16 atoms, 24 k-points, bands at 54 k-points): 18 s on 16 vCPUs (AMD EPYC).", "Our DFT code, r²SCAN single point with band energies, 2 runs (16 atoms): 21 s (54 k-points, bands at 4 k-points) and 34 s (24 k-points, bands at 9 k-points) on 4 vCPUs.", "Our DFT code, HSE06 single point with band energies (16 atoms, 36 k-points, bands at 2 k-points): 2.8 min on 32 vCPUs (AMD EPYC).", "Our DFT code, r²SCAN DFPT Γ-point phonons, permittivity and Born charges with their ground state (16 atoms, 48 k-points, 180-point k-mesh for the density and further k-points of its own for the field's response): 13 min on 16 vCPUs (Intel Xeon).", "pydefect, finite-size charge corrections, 19 runs: 2 to 3 s each on 4 vCPUs (AMD EPYC), summing to 41 s.", "Its runs, timed or not, include those on the perfect crystal, and any on an element, but not those behind its hull of competing phases."]}}